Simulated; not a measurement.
{"property": "adsorption energy", "adsorbate": "RuCp2", "adsorbate_name": "bis(cyclopentadienyl)ruthenium", "adsorbate_formula": "C10H10Ru", "surface": "bare amorphous InGaZnO₄", "series": ["Adsorption of compounds of Ru on bare amorphous InGaZnO₄, changing the ligands", "Adsorption of the compounds MCp2 on bare amorphous InGaZnO₄, changing the central atom M"], "definition": "The energy of the slab with one adsorbate, less those of the relaxed clean slab and the free adsorbate, so that a negative one means binding. It has no zero-point, thermal or spin–orbit term.", "method": "Plane-wave PAW DFT, with a dipole correction and Gaussian smearing of 0.01 eV, extrapolated to none. r²SCAN+rVV10 relaxed the slabs at a cutoff of 570 eV with the Γ point. rev-vdW-DF2, RPBE-D3, HSE06-D3 and ωB97M-V are self-consistent single points on those structures, at 510 eV (570 for ωB97M-V). D3 is the dftd3 library's, with zero damping for RPBE and Becke–Johnson damping for HSE06. The free adsorbate is in a box, at Γ, relaxed from a conformer that the learned potential OrbMol chose. The DFT code's cutoffs are the middle of a smooth edge, and its single points have its search for lower electronic states. The slab's runs have no spin, and that with the adsorbate was tested for a magnetic state.", "slab": "The slab was cut from a glass that the learned potential PET-MAD-S 1.6 quenched from the melt, and that r²SCAN+rVV10 relaxed to zero stress. Its lower part is held, and carries three split water molecules. That potential placed the water, and annealed the slab, and r²SCAN+rVV10 then chose among several forms. Its cell has 51 O, 12 Zn, 12 In, 12 Ga and 6 H, and one adsorbate on one side, which is 0.86 per nm².", "search": "The learned potential PET-MAD with D3 and another learned potential proposed poses from 240 starts and 48 further moves. DFT took a few steps in 14 trials, and went on to relax 2. The search was for the whole molecule, and didn't look for its reactions, whose products may lie much lower. A further search with PET-MAD, from 80 more starts, let the molecule's ligands slip on its metal, and DFT's trials include its best whole poses. Starts were put in contact, so a barrier may lie between the gas and a structure here.", "known_errors": "Against 25 measured energies of small molecules on bare MgO, TiO₂ and ZnO, r²SCAN+rVV10 passed our check. It missed them by 0.12 eV on average (20% of their mean), always binding too strongly, and changes between like cases by 0.08 eV (23%). The other methods' errors in the energies were 9% in rev-vdW-DF2, 17% in RPBE-D3, 24% in HSE06-D3 and 19% in ωB97M-V. None of those adsorbates had Ru, so this case counts as unchecked. In 76 adsorptions of molecules on silicon and, less often, its oxide and nitride, mostly weak ones, the mean differences from our values corrected to CCSD(T) were 8% (0.05 eV) for r²SCAN+rVV10, 10% for rev-vdW-DF2, 12% for ωB97M-V, 15% for RPBE-D3 and 17% for HSE06-D3. In 70 random cases, two searches that were at least as thorough as this one differed by over 0.05 eV in five (by up to 1.2 eV, or about 50%), and in a sixth only one of them found a minimum with the molecule whole. So a lower structure is missed in a few per cent or more. In 25 cases, 1.3 to 2 times the area moved the energy by 0.02 eV on average (1%), and 0.19 at most. In 27 cases on nine crystalline faces, a slab half as thick again moved it by 0.01 eV on average (1%) and 0.08 at most, but on rutile TiO₂(110) the thickness moved it by up to 0.3 eV (12%). ", "notes": ["This is one patch of 1.2 nm² of one glass, whose sites differ from each other and from other patches'."], "adsorption_energy_eV": {"r²SCAN+rVV10": -1.81, "rev-vdW-DF2": -1.53, "RPBE-D3": -1.67, "HSE06-D3": -1.77, "ωB97M-V": -1.78}, "agreement": "The 5 functionals agree on the sign. They span 0.28 eV, or 15% of r²SCAN+rVV10's value.", "in_r²SCAN+rVV10": {"geometry": {"about": "A bond here is a distance within 0.4 Å of the sum of two covalent radii, or 0.3 Å with H.", "binding": "Its Ru is bonded to 1 In of the surface. Within the slab 1 In–O bond opened and 1 Zn–O bond formed.", "bonds_to_the_surface": {"adsorbate Ru (which had bonds to 10 C) to surface In (which had bonds to 4 O)": {"ang": [2.82], "bond_index_ICOBI": [0.38]}}, "height_of_its_lowest_C_over_the_outermost_O_ang": 0.03, "its_most_changed_bonds_free_and_adsorbed_ang": {"Ru–C": [[2.178, 2.248], [2.177, 2.228], [2.178, 2.228], [2.178, 2.224]], "C–C": [[1.429, 1.442], [1.429, 1.418], [1.429, 1.439], [1.429, 1.42]]}, "largest_move_in_the_slab_but_for_H_ang": {"O": 1.08}, "shortest_distance_to_its_periodic_images_ang": 6.12}, "parts_of_the_energy_eV": {"straining_the_slab": 0.83, "straining_the_adsorbate": 0.36, "between_its_periodic_images_without_the_slab": -0.01, "joining_the_two_in_those_shapes": -2.99}, "rVV10's_term_within_the_whole_eV": -0.62, "bader_charges_e": {"net_on_the_adsorbate's_atoms": 0.34, "at_its_closest_bonds_before_and_after": {"adsorbate Ru (which had bonds to 10 C)": [0.67, 0.57], "surface In (which had bonds to 4 O)": [1.84, 1.71]}}, "dipole_of_the_free_adsorbate_debye": 0.0, "shift_of_the_vacuum_level_on_adsorption_eV": -1.81, "other_relaxed_structures": [{"binding": "Its Ru is bonded to 1 Ga of the surface. Within the slab 2 Zn–O and 1 Ga–O bonds opened and 2 Zn–O and 1 Ga–O bonds formed.", "closest_bonds": ["adsorbate Ru (which had bonds to 10 C) to surface Ga (which had bonds to 4 O), 2.67 Å"], "energy_from_the_same_zero_eV": -1.71}], "structure": {"about": "In Å, from the slab's nearest atom, with z along the outward normal.", "cell_ang": [[10.829, 0.0, 0.0], [0.318, 10.751, 0.0], [0.0, 0.0, 32.0]], "adsorbate": ["Ru 0.15 2.56 2.98", "C -1.35 1.49 4.12", "C -1.84 1.61 2.79", "C -2.00 3.00 2.52", "C -1.60 3.74 3.69", "C -1.20 2.80 4.68", "H -1.12 0.56 4.62", "H -2.06 0.79 2.13", "H -2.45 3.45 1.64", "H -1.64 4.81 3.77", "H -0.84 3.03 5.67", "C 1.69 1.20 2.18", "C 1.87 1.36 3.58", "C 2.16 2.73 3.85", "C 2.17 3.43 2.62", "C 1.88 2.48 1.57", "H 1.40 0.30 1.66", "H 1.78 0.57 4.31", "H 2.34 3.16 4.82", "H 2.40 4.47 2.45", "H 1.88 2.69 0.51"], "nearest_atoms_of_the_slab": ["O 0.00 0.00 0.00", "O 1.54 5.63 0.72", "O -3.71 3.96 -0.25", "O 2.14 3.78 -1.68", "O -1.66 5.88 1.54", "In -0.16 4.61 1.06", "O -0.86 3.53 -0.58", "Zn -4.04 2.10 -0.25", "Zn -1.60 -0.98 -0.09", "O -2.92 -1.77 1.08", "O -2.67 0.85 -0.77", "Zn 1.40 -0.18 -1.27", "Zn -0.71 1.66 -0.61", "Ga 2.44 5.44 -0.79", "O 4.90 1.95 -0.36", "O 0.33 1.63 -2.33", "In 4.20 3.30 -1.92", "Ga 4.50 0.18 -0.06", "O 4.31 5.03 -0.66", "Ga 0.72 3.37 -2.81", "O 3.28 -0.28 -1.38", "O 4.85 -0.83 1.41", "In -2.37 4.10 -1.96", "Ga -4.75 5.49 -0.56", "O -1.39 -2.86 -0.82"]}}, "orbital_levels_from_the_vacuum_eV": {"about": "A thin slab's edges differ from a thick crystal's, and may be those of either face. An empty level within 1.2 eV of the vacuum is left out.", "r²SCAN+rVV10": {"clean_slab_over_the_whole_zone": {"highest_filled": -7.22, "lowest_empty": -5.28}, "free_adsorbate": {"highest_filled": -4.82}, "with_the_adsorbate_on_the_mesh": {"highest_filled": -5.41, "lowest_empty": -3.45, "shares_of_those_on_the_adsorbate": [0.05, 0.02]}}, "HSE06": {"clean_slab_over_the_whole_zone": {"highest_filled": -8.01, "lowest_empty": -4.99}, "free_adsorbate": {"highest_filled": -5.63}, "with_the_adsorbate_on_the_mesh": {"highest_filled": -6.21, "lowest_empty": -3.17, "shares_of_those_on_the_adsorbate": [0.59, 0.02]}}}, "runs_below": "They are those on the slab with its adsorbate, and any that ran out of memory. The references' had like inputs, and are left out with their warnings. The first steps were stopped after six on purpose, which the DFT code can call a failure.", "run_times": ["relaxations with a learned potential, and not DFT (114 atoms): 48 s on one shared H100.", "search for poses with the learned potential PET-MAD-S 1.6.0 and D3, 2 runs (114 atoms): 1,467 to 1,643 s each on 16 vCPUs (AMD EPYC).", "r²SCAN+rVV10 first steps from several poses in the DFT code, 4 runs (114 atoms): 207 to 524 s each on 8 vCPUs (AMD EPYC, Intel Xeon).", "r²SCAN+rVV10 relaxation, 2 runs (114 atoms): 203 to 397 s each on 8 vCPUs (AMD EPYC).", "r²SCAN+rVV10 single point, 2 runs (114 atoms): 317 to 469 s each on 8 vCPUs (AMD EPYC).", "rev-vdW-DF2 and RPBE single points (114 atoms): 59 s on 8 vCPUs (AMD EPYC).", "HSE06 single point (114 atoms): 18 s on one H200.", "ωB97M-V single point (114 atoms): 20 s on one H200."]}